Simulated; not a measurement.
{"formula": "ScTiP", "space_group": "Pnma", "property": "plasma frequency and Fermi velocity", "method": {"name": "r²SCAN", "program": "The DFT code and BoltzTraP2 26.3.1", "known_error": "In our tests on 28 metals, its plasma frequencies missed the measured ones by 13% in the median and were mostly too high, most of all in the magnets Fe and FeSn, at 1.7 and 2.6 times the measured."}, "notes": ["BoltzTraP2 interpolated the bands from 400 irreducible k-points. The sums over the Fermi surface are at 300 K, without spin–orbit coupling, averaged over magnetic domains. The plasma frequency is Drude's, unscreened. All electrons are taken to have one mean free path λ, which isn't calculated. Correlations that make electrons heavier are left out.", "These are the figures of the magnetic order that is given, and can change much with that order.", "The remaining notes are on the crystal's structure and ground state.", "r²SCAN can give a metal moments that are too large, or that the real one lacks, and can choose the wrong order."], "caution": "The crystal's structure or ground state is in some doubt; see the notes after the results.", "structure": {"cell": {"a": 6.789, "b": 3.655, "c": 8.06}, "sites": [["Sc", "4c", 0.0427, 0.25, 0.1646], ["Ti", "4c", 0.1284, 0.25, 0.5559], ["P", "4c", 0.2544, 0.25, 0.8602]], "relaxed_in": "r²SCAN", "starting_structure": "a calculated one from the Open Quantum Materials Database"}, "values": {"plasma_frequency_eV": 1.89, "rms_fermi_velocity_1e5_m_per_s": 2.28, "resistivity_times_mean_free_path_1e-16_ohm_m2": 32.3, "lowest_plasma_frequency_eV": 1.27, "highest_plasma_frequency_eV": 2.62, "resistivity_times_mean_free_path_along_best_axis_1e-16_ohm_m2": 17.2, "resistivity_times_mean_free_path_along_worst_axis_1e-16_ohm_m2": 67.6}, "ground_state": {"method": "r²SCAN", "program": "dft", "energy_above_hull_meV_per_atom": 24, "magnetic_order": "antiferromagnetic"}, "notes_on_the_results": {"notes": ["The plasma frequency is 2.62 eV along b, 1.50 along c and 1.27 along a, with a root mean square of 1.89. On their own k-mesh, these sums have 0.44 states per eV and atom at the Fermi level.", "The resistivity times λ is 17.2 × 10⁻¹⁶ Ω m² along b, 50.3 along c and 67.6 along a, with a harmonic mean of 32.3.", "The remaining notes are on the crystal's structure and ground state.", "The crystal lies 24 meV per atom above another structure of this formula, one from Alexandria in space group P4/nmm."]}, "run_times": {"this_property": ["r²SCAN single point with band energies, 5 runs (24 atoms, 240 k-points, spin-polarised): from 51 s (bands at 61 k-points) to 3.2 min (bands at 320 k-points) on 16 vCPUs, summing to 10 min.", "BoltzTraP2, band interpolation and Boltzmann transport, 3 runs (24 atoms, 24 bands): from 4 s (61 irreducible k-points) to 7 s (400 irreducible k-points) on 4 vCPUs (AMD EPYC), summing to 16 s.", "Together these used 2.8 vCPU-hours."]}}